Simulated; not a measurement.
{"formula": "WOCl4", "space_group": "I4", "property": "the optical frequencies, with the atoms that move in each", "method": {"name": "lattice dynamics at Γ, starting from the crystal as relaxed in B3LYP", "program": "our DFT code", "run_in": "B3LYP", "as_run": ["Our DFT code calculated the vibrations at Γ by perturbation theory in B3LYP, for the relaxed crystal. The force constants come from a coarser k-mesh than usual, and are corrected by the change that r²SCAN shows between the two."], "in_general": "The harmonic frequencies at the zone centre of the primitive cell are calculated in the ground state's own method and magnetic order, for a metal or an insulator. They leave out the longitudinal shift, anharmonicity and the rest of the zone, so they can't show that a crystal is stable. Against 15 or more crystals' measurements, r²SCAN's and HSE06's highest frequency was typically 2 or 3% off, more if soft. Our DFT code gives the force constants, or VASP the forces on displaced atoms, from which our own scripts take them. The scripts impose the crystal's symmetry and the acoustic sum rule, and find the modes."}, "notes": ["Our DFT code calculated the vibrations at Γ by perturbation theory in B3LYP, for the relaxed crystal. The force constants come from a coarser k-mesh than usual, and are corrected by the change that r²SCAN shows between the two."], "caution": "Some of these results are doubtful; see the notes after them.", "structure": {"cell": {"a": 11.794, "c": 4.068}, "sites": [["W", "2a", 0, 0, 0], ["O", "2a", 0, 0, 0.4203], ["Cl", "8c", 0.0128, 0.8073, 0.9125]], "relaxed_in": "B3LYP", "starting_structure": "a measured one from the Crystallography Open Database"}, "values": {"lowest_optical_vibration_at_Γ_in_cm⁻¹": 3, "highest_vibration_at_Γ_without_the_longitudinal_shift_in_cm⁻¹": 891}, "notes_on_the_results": {"notes": ["Optical vibrations at Γ in cm⁻¹, each with the element that has the largest share of its kinetic energy: 3 (100% Cl), 96 (100% Cl), 113 (×2, 94% Cl), 137 (×2, 84% Cl), 173 (60% Cl), 208 (100% Cl), 317 (100% Cl), 332 (×2, 89% O), 370 (×2, 76% Cl), 388 (98% Cl), 891 (93% O). In a polar crystal these are the transverse frequencies.", "The lowest frequency is too near zero to tell whether the crystal would distort, since for such a vibration a real one under 20 cm⁻¹ can't be told from an imaginary one.", "Each element's frequency in cm⁻¹, if one of its atoms moved in every primitive cell, all in step, with the other atoms held, as a root mean square over sites and directions: W 226, O 559 and Cl 222. The root mean square of all the frequencies at Γ, with the three acoustic ones as zero, is 306 cm⁻¹."], "on_the_method": {"caveats": ["The lowest frequency is too near zero to tell whether the crystal would distort, since for such a vibration a real one under 20 cm⁻¹ can't be told from an imaginary one.", "Its layers, chains or molecules are all but unbound in this functional, so its volume probably depends on where the relaxation stopped."]}}, "run_times": {"this_calculation": ["Our DFT code, B3LYP DFPT Γ-point phonons with their ground state (6 atoms, 40 k-points): 38 min on 32 vCPUs (Intel Xeon).", "Our DFT code, r²SCAN DFPT Γ-point phonons with their ground state, 2 runs (6 atoms): 75 s (40 k-points) and 1.8 min (81 k-points) on 16 vCPUs (AMD EPYC).", "Together these used 21 vCPU-hours."]}}